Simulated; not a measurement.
{"material": "amorphous Al₇₂Ti₁₅Te₁₃ oxide", "nominal_atomic_percent": {"Al": 27.27, "O": 62.12, "Te": 4.92, "Ti": 5.68}, "how_its_cells_were_made": "The learned potential PET-MAD-S 1.6 cooled 6 melts of about 102 atoms (starting temperature 2800 to 3200 K) at 62 to 71 K/ps, with its pressure corrected to DFT's, to 45% of their starting temperature, and then to 300 K in a few ps. VASP, in r²SCAN+rVV10 without spin, then relaxed each glass's atoms and volume at 0 K. Springs kept the hot anions from pairing. So fast a quench leaves more disorder than a real glass has, and the composition may really crystallise or unmix.", "cell": "Number 5 of 6. One cell's values scatter about the glass's.", "atoms_in_the_cell": {"Al": 28, "O": 64, "Te": 5, "Ti": 6}, "structure": {"method": "A learned potential's quench, last relaxed in r²SCAN+rVV10 by our DFT code.", "cubic_cell_side_angstrom": 10.572, "positions_angstrom": {"Al": [[5.25, 7.73, 7.35], [10.11, 4.93, 7.68], [5.8, 9.87, 5.57], [0.36, 5.38, 1.83], [6.42, 1.74, 1.13], [5.56, 2.42, 6.39], [7.0, 1.26, 4.26], [5.51, 3.75, 3.94], [4.45, 10.46, 2.89], [8.57, 3.23, 5.81], [0.39, 7.93, 10.47], [7.33, 6.12, 3.34], [2.74, 3.42, 5.81], [2.25, 5.48, 3.63], [0.54, 1.81, 6.86], [4.84, 3.12, 8.82], [3.63, 0.86, 0.02], [1.62, 10.03, 1.76], [3.34, 6.34, 9.56], [2.93, 9.22, 8.61], [7.1, 5.12, 7.94], [9.08, 0.07, 6.77], [7.24, 9.06, 2.61], [5.75, 10.53, 8.71], [0.54, 0.29, 9.63], [8.28, 8.51, 5.11], [9.89, 5.7, 4.75], [9.18, 5.38, 10.08]], "O": [[2.17, 5.45, 8.44], [3.29, 3.29, 7.62], [10.27, 3.75, 1.82], [1.97, 1.74, 5.81], [4.26, 6.94, 0.56], [1.96, 7.07, 10.37], [3.62, 2.46, 9.93], [7.67, 10.5, 5.63], [6.97, 2.83, 5.33], [9.27, 4.07, 4.44], [6.53, 8.22, 5.25], [1.95, 0.56, 0.42], [8.74, 9.28, 3.56], [9.35, 8.48, 9.83], [5.45, 1.57, 7.97], [8.26, 1.89, 1.31], [0.09, 6.04, 6.33], [0.8, 3.63, 7.13], [9.4, 0.22, 8.57], [1.47, 8.11, 5.14], [3.3, 1.2, 3.41], [7.38, 5.23, 9.83], [7.84, 4.9, 2.17], [0.26, 10.56, 6.25], [10.07, 6.34, 0.64], [3.88, 7.68, 8.51], [6.01, 3.17, 0.07], [3.28, 9.34, 2.01], [5.92, 3.92, 7.61], [6.46, 7.52, 2.69], [8.99, 8.69, 6.75], [6.7, 0.72, 10.14], [10.02, 0.23, 0.45], [6.46, 2.54, 2.93], [0.52, 0.25, 2.89], [7.15, 9.26, 8.96], [4.47, 9.25, 4.34], [4.13, 10.19, 9.47], [8.06, 9.67, 1.25], [9.28, 6.35, 8.55], [1.27, 9.24, 9.28], [3.43, 6.83, 3.36], [4.76, 0.96, 1.36], [8.76, 1.51, 3.66], [2.77, 9.8, 6.96], [4.44, 3.35, 5.3], [4.3, 7.06, 6.01], [2.44, 5.34, 5.47], [2.11, 3.64, 3.92], [5.93, 5.47, 4.16], [4.58, 4.96, 9.62], [8.55, 6.77, 4.48], [0.5, 5.94, 3.52], [5.41, 9.48, 7.24], [8.5, 4.53, 6.99], [5.44, 0.98, 5.26], [4.32, 3.9, 2.54], [9.36, 1.89, 6.55], [0.98, 8.44, 1.5], [2.12, 5.45, 1.79], [10.1, 4.14, 9.3], [6.73, 6.85, 7.78], [6.31, 10.46, 3.11], [1.15, 1.53, 8.52]], "Te": [[1.93, 10.22, 5.37], [2.83, 2.73, 2.42], [1.85, 3.49, 8.93], [1.93, 6.87, 6.51], [5.83, 4.99, 0.52]], "Ti": [[9.37, 0.24, 2.38], [2.84, 7.42, 1.52], [8.34, 10.35, 10.11], [4.94, 7.38, 4.33], [8.38, 7.99, 8.34], [8.72, 3.22, 2.54]]}}, "density": {"method": "The volume that VASP's r²SCAN+rVV10 gave after the learned potential's quench.", "known_error": "It was 4% from the measured density (root mean square) in 45 oxide glasses and dense films.", "g_per_cm3": 3.8}, "thermal_conductivity": {"method": "Calculated by the harmonic theory of Allen and Feldman, in r²SCAN+rVV10 without spin, by our plane-wave PAW DFT code. That relaxed the cell's atoms again at its volume, to 0.003 eV/Å, and found its force constants by perturbation theory, at 500 eV and Γ. They were interpolated to 4×4×4 wavevectors, with the long-ranged forces of the Born charges. A mode's diffusivity sums its couplings to the others by the heat flux, and we gave that sum's delta function a Gaussian's standard deviation of 1.4 meV, which is four spacings of the lower half of the modes. The modes have Bose–Einstein statistics, and the structure is frozen at every temperature. Anharmonicity, the long free paths of sound waves, any electrons' heat and a film's interfaces are left out.", "known_error": "It usually reads low, and it failed its check on films. For about 55 bulk oxide glasses at room temperature, it gave a median 0.8 of the measured value, and 0.65 to 1.1 for eight in ten. About a quarter of those were measured as diffusivities, which we multiplied by our own heat capacities. For 19 oxide and nitride films the median was 0.8 too, but that range was 0.5 to 1.6, and it predicted the changes between one laboratory's films no better than assuming none. In–Zn and In–Ga–Zn oxides read 0.45 to 0.75, and no oxide of Hf or Zr could be checked. Other temperatures are nearly unchecked, and the cold values can be much lower still, as Si₃N₄'s was at 100 K.", "at_300_k_w_per_m_k": 1.17, "along_x_y_and_z_at_300_k_w_per_m_k": [1.12, 1.24, 1.14], "by_temperature_w_per_m_k": {"100 K": 0.462, "150 K": 0.717, "200 K": 0.913, "250 K": 1.06, "300 K": 1.17, "400 K": 1.3, "500 K": 1.38, "600 K": 1.43}}, "dielectric_response": {"method": "Perturbation theory in r²SCAN+rVV10 by our DFT code, on a shifted 2×2×2 mesh, with the ions' part from the harmonic modes at Γ. One soft mode can dominate that part in a cell.", "known_error": "These weren't themselves checked against measurements. In 356 oxide cells both constants were a median 2% above those of a method in VASP, whose static constant erred by about 25% against measured oxides. That one was 1.6 to 1.8 times too high for five of nine films with much La or Zr, and only 0.4 to 0.6 of the four highest measured constants, those of Nb₂O₅, SrTa₂O₆, LaLuO₃ and a bismuth borate.", "electronic_dielectric_constant": 3.58, "static_dielectric_constant": 15.3, "mean_born_charges_e": {"Al": 2.95, "O": -2.04, "Te": 4.38, "Ti": 4.36}}, "run_times": ["r²SCAN+rVV10 relaxation, perturbation theory with a field and Allen–Feldman sums in our DFT code (103 atoms): 521 s on 16 vCPUs (AMD EPYC)."]}